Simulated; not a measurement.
{"formula": "LaZnPO", "space_group": "P4/nmm", "property": "point defect", "of": {"defect": "P vacancy"}, "method": {"name": "DD-RSH-CAM supercell at one k-point, with the atoms held where r²SCAN left them after a search in PBEsol, and corrected for its size", "program": "VASP 6.6.1, with our DFT code for the band gap and the permittivities, and pydefect 0.10.1 for the correction", "known_error": "Seven anion vacancies' levels were 0.2 eV from measured ones on average."}, "notes": ["Charges from +3 to +1 were calculated, in a supercell of 64 atoms whose images lie 11.4 Å apart. There, at one mean-value k-point, away from Γ, VASP relaxed six defect structures with PBEsol, and then, with r²SCAN, the best at each charge that the defect held. A relaxation stops, often at its first step in the second functional, once it is predicted to gain under 4 meV more in the first or 8 meV in the second, and that gain is counted. One that runs out of steps may have up to 50 meV left. The size correction (after Kumagai and Oba) uses a static permittivity of 19 to 26 by axis."], "caution": "Some of these results are doubtful; see the notes after them.", "values": {"stable_charges": null, "transition_levels": null}, "structure": {"origin_choice": 2, "cell": {"a": 4.028, "c": 8.94}, "sites": [["La", "2c", 0.25, 0.25, 0.3608], ["Zn", "2a", 0.75, 0.25, 0], ["P", "2c", 0.25, 0.25, 0.8388], ["O", "2b", 0.75, 0.25, 0.5]], "relaxed_in": "r²SCAN", "starting_structure": "a calculated one from the Materials Project"}, "ground_state": {"method": "r²SCAN", "program": "our DFT code", "energy_above_hull_meV_per_atom": 0, "magnetic_order": "none"}, "notes_on_the_results": {"notes": ["VASP then ran DD-RSH-CAM on three of the defect's structures and on the perfect cell, with the atoms held. Those are the states that were stable in r²SCAN or might become so, and the hybrid hasn't tested any other charge. The valence-band top is the perfect cell's highest level, moved by r²SCAN's step from its k-point to the true top, and the gap of 1.7 eV is DD-RSH-CAM's by our DFT code. DD-RSH-CAM's share of exact exchange falls from 100% at short range to 12% at long range, which is the inverse of the crystal's electronic permittivity, and is half way between at 0.4 Å.", "Its levels in DD-RSH-CAM aren't settled, since at a charge of +2 a carrier has a wide orbital, which in so small a cell gains up to 0.2 eV too much by exchange with itself.", "Counting from the valence-band top, the study from r²SCAN's energies, in HSE06's gap of 1.4 eV, has (+1/0) shallow, under 0.01 eV from the conduction-band bottom by a hydrogen-like model.", "These further numbers aren't settled. By DD-RSH-CAM's own states, at +3, +2 and +1, (+2/+1) lies 0.10 eV above the valence-band top. The energy of so spread a hole depends on the cell. At its one k-point, the perfect crystal's highest filled level lies 0.10 eV below the valence-band top, and the hole gains up to 0.21 eV by exchange with itself.", "The remaining notes are on the crystal's structure and ground state.", "At its size, the gap in r²SCAN is typically 20 to 40% too narrow, by our tests, and can be under half the real one."]}, "run_times": {"this_property": ["Our DFT code, r²SCAN DFPT permittivity and Born charges with their ground state (8 atoms, 144 k-points, 486-point k-mesh for the density and further k-points of its own for the field's response): 32 s on 16 vCPUs (AMD EPYC).", "Our DFT code, RPA@r²SCAN dielectric matrix at one q-point with its ground state (8 atoms, 4 k-points, 1,302 empty bands, 150 eV screening cutoff): 11 s on 16 vCPUs (AMD EPYC).", "Our DFT code, DD-RSH-CAM single point (8 atoms, 147 k-points): 37 s on 16 vCPUs (AMD EPYC).", "Our DFT code, DD-RSH-CAM's screened stand-in single point with band energies (8 atoms, 147 k-points, bands at 2 k-points): 62 s on 16 vCPUs (AMD EPYC).", "Our DFT code, r²SCAN single point (8 atoms, 64 k-points): 7 s on 4 vCPUs (AMD EPYC).", "Our DFT code, HSE06 single point with band energies (8 atoms, 147 k-points, bands at 2 k-points): 52 s on 16 vCPUs (AMD EPYC).", "Our DFT code, r²SCAN single point with band energies (8 atoms, 128 k-points, bands at 4 k-points): 7 s on 4 vCPUs (AMD EPYC).", "Our DFT code, r²SCAN DFPT Γ-point phonons, permittivity and Born charges with their ground state (8 atoms, 144 k-points, 486-point k-mesh for the density and further k-points of its own for the field's response): 33 s on 16 vCPUs (AMD EPYC).", "pydefect, finite-size charge corrections, 12 runs: 2 to 3 s each on 4 vCPUs (AMD EPYC), summing to 29 s.", "Its runs, timed or not, include those on the perfect crystal, and the semilocal search for the defect's structures."]}}